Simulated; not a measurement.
{"material": "amorphous AlYO₃ on Si", "family": "amorphous insulators on silicon, germanium and other cubic channels", "design": {"channel": "Si", "host": "Y", "guest": "Al", "share": 0.5, "nitrogen": 0}, "what": "one periodic stack of amorphous AlYO₃ and Si(001), with two interfaces", "formula": "Al24Y24O88Si88", "method": "A stack is periodic, with two abrupt interfaces on Si(001), and has no native oxide, interlayer, hydrogen or fixed charge. The insulator has just enough extra anions to take the electrons of the faces' cut bonds. The insulator was melted and quenched between the faces by the learned potential PET-MAD, with every mass set to 25 u, under restraints that keep the channel whole, its back bonds free of anions, the anions apart and the film unpolarised. Then r²SCAN relaxed it for up to about eight steps at one k-point, with the channel's inner planes held, and lined up the two sides by the potentials at their atoms. The insulator's edges are medians over 6 cells of the glass alone, which PET-MAD quenched and r²SCAN relaxed. They are from PBE0 with 1/ε∞ of exact exchange, in one snapshot of PET-MAD's zero-point and 300 K vibrations. The channel's edges are HSE06's at r²SCAN's lattice, with the valence edge raised as spin–orbit coupling raises r²SCAN's. The code is our DFT code, but for the channel's lattice and spin–orbit shift and the glass's ε∞, which are VASP's.", "check_against_measurements": {"summary": "This method failed its check, against internal photoemission from one group on 12 channels and photoemission from seven groups on silicon. Between channels, a change in the insulator's conduction edge over the channel's valence edge was 0.68 eV off (root mean square), where 0.5 was allowed and predicting no change gives 0.70. A change of insulator was 0.69 eV off for electrons, against 0.64, and 0.87 for holes, against 0.92. Without silica, both were about twice as far off as predicting no change. Against internal photoemission, the conduction edges of insulators other than silica lay 0.5 eV too low on silicon, on average, and 0.5 eV too high on germanium. Barriers for holes were 0.7 eV too high on average, and Al₂O₃'s and HfO₂'s on silicon 0.9 to 2.3 eV too high. Nine of the alloy channels weren't compared, SiGe among them. The channel's gap, which the barrier for electrons subtracts, is unchecked, as are the density, the permittivity and the bonds.", "properties": {}}, "caveats": ["The potential feels no long-range field, and it sets where the ions near the interface end up, and so the interface's dipole. Melting eight pairs again in r²SCAN moved their mean barriers by up to 0.7 eV, and the standard errors leave that out.", "A stack has a gap if r²SCAN gives it over 0.3 eV at its one k-point. The others are averaged in, and the mean is unsound if they are the majority.", "By our own rule, a cell is partly crystallised if its cations' strongest Bragg peak is over half a perfect crystal's. Glassy ones have 0.15 to 0.4 of it, and some lie between.", "The hybrid's gaps of these glasses can miss those of real films by about 2 eV either way. Silica's is 9.9 eV against a measured 8.9 (Afanas'ev and Stesmans, 2000)."], "against_photoemission": "This very pair wasn't compared. In the check's Al₂O₃ on Si, the insulator's conduction edge over the channel's valence edge is 1.37 eV below the median of 4 series of measurements (whose values span 0.6 eV), and the barrier for holes is 1.87 eV above the median of 6 series of measurements (whose values span 1.0 eV). In the check's Al₂Hf₂O₇ on Si, the insulator's conduction edge over the channel's valence edge is 0.76 eV below one group's measured value, and the barrier for holes is 1.77 eV above one group's measured value. In the check's AlLaO₃ on Si, the insulator's conduction edge over the channel's valence edge is within 0.1 eV of one group's measured value, and the barrier for holes is 0.36 eV above what follows from that group's gap of the insulator. In the check's Y₂O₃ on Si, the insulator's conduction edge over the channel's valence edge is 0.13 eV below the median of 2 series of measurements (whose values span 0.4 eV), and the barrier for holes is 0.14 eV below the median of 2 series of measurements (whose values span 0.8 eV). This design may miss by another amount.", "this_stack": {"electron_barrier_ev": 1.712, "hole_barrier_ev": 3.589, "r2scan_gap_at_one_k_point_ev": 1.179}, "mean_of_all_stacks": {"electron_barrier_ev": 1.687, "hole_barrier_ev": 3.614, "percent_with_a_gap": 100.0}, "partly_crystallised": false, "strongest_bragg_peak_of_the_cations": 0.199, "mean_atom_of_the_channel_faces": {"bonds_to_insulator_anions": 2.0, "bonds_to_insulator_cations": 0.0, "bonds_along_the_face": 0.0, "share_with_under_four_bonds": 0.0}, "largest_force_left_ev_angstrom": 0.062, "quench_ps": 13.8, "structure_from_learned_potential": {"lattice_angstrom": [[10.88, 0.0, 0.0], [0.0, 10.88, 0.0], [0.0, 0.0, 31.214]], "sites_fractional": [["Si", 0.9749, 0.0011, 0.4361], ["Si", 0.2847, 0.2781, 0.4364], ["Si", 0.9848, 0.4639, 0.4417], ["Si", 0.2754, 0.78, 0.4404], ["Si", 0.4964, 0.9735, 0.4346], ["Si", 0.7516, 0.2792, 0.44], ["Si", 0.4866, 0.4924, 0.4368], ["Si", 0.7761, 0.7821, 0.4345], ["Si", 0.13, 0.3735, 0.394], ["Si", 0.3827, 0.1238, 0.3952], ["Si", 0.129, 0.8876, 0.3969], ["Si", 0.3702, 0.6305, 0.3948], ["Si", 0.627, 0.3878, 0.392], ["Si", 0.858, 0.1311, 0.3933], ["Si", 0.6307, 0.8726, 0.3883], ["Si", 0.8842, 0.6235, 0.3984], ["Si", 0.9986, 0.2487, 0.3504], ["Si", 0.2523, 0.0052, 0.3501], ["Si", 0.0069, 0.7517, 0.3524], ["Si", 0.2492, 0.503, 0.3497], ["Si", 0.5046, 0.2516, 0.35], ["Si", 0.7497, 0.003, 0.3468], ["Si", 0.4989, 0.7462, 0.3486], ["Si", 0.7565, 0.508, 0.3497], ["Si", 0.125, 0.125, 0.305], ["Si", 0.375, 0.375, 0.305], ["Si", 0.125, 0.625, 0.305], ["Si", 0.375, 0.875, 0.305], ["Si", 0.625, 0.125, 0.305], ["Si", 0.875, 0.375, 0.305], ["Si", 0.625, 0.625, 0.305], ["Si", 0.875, 0.875, 0.305], ["Si", 0.0, 0.0, 0.2614], ["Si", 0.25, 0.25, 0.2614], ["Si", 0.0, 0.5, 0.2614], ["Si", 0.25, 0.75, 0.2614], ["Si", 0.5, 0.0, 0.2614], ["Si", 0.75, 0.25, 0.2614], ["Si", 0.5, 0.5, 0.2614], ["Si", 0.75, 0.75, 0.2614], ["Si", 0.125, 0.375, 0.2178], ["Si", 0.375, 0.125, 0.2178], ["Si", 0.125, 0.875, 0.2178], ["Si", 0.375, 0.625, 0.2178], ["Si", 0.625, 0.375, 0.2178], ["Si", 0.875, 0.125, 0.2178], ["Si", 0.625, 0.875, 0.2178], ["Si", 0.875, 0.625, 0.2178], ["Si", 0.0, 0.25, 0.1743], ["Si", 0.25, 0.0, 0.1743], ["Si", 0.0, 0.75, 0.1743], ["Si", 0.25, 0.5, 0.1743], ["Si", 0.5, 0.25, 0.1743], ["Si", 0.75, 0.0, 0.1743], ["Si", 0.5, 0.75, 0.1743], ["Si", 0.75, 0.5, 0.1743], ["Si", 0.125, 0.125, 0.1307], ["Si", 0.375, 0.375, 0.1307], ["Si", 0.125, 0.625, 0.1307], ["Si", 0.375, 0.875, 0.1307], ["Si", 0.625, 0.125, 0.1307], ["Si", 0.875, 0.375, 0.1307], ["Si", 0.625, 0.625, 0.1307], ["Si", 0.875, 0.875, 0.1307], ["Si", 0.9978, 0.002, 0.0861], ["Si", 0.2508, 0.2505, 0.0864], ["Si", 0.0025, 0.4998, 0.0897], ["Si", 0.2469, 0.7511, 0.0892], ["Si", 0.4994, 0.0011, 0.0862], ["Si", 0.749, 0.2528, 0.0857], ["Si", 0.5013, 0.5004, 0.0857], ["Si", 0.7484, 0.752, 0.0867], ["Si", 0.1331, 0.3879, 0.0452], ["Si", 0.3708, 0.1251, 0.0414], ["Si", 0.1184, 0.8671, 0.0448], ["Si", 0.3774, 0.6359, 0.0461], ["Si", 0.6255, 0.3785, 0.0394], ["Si", 0.8771, 0.1296, 0.0413], ["Si", 0.6275, 0.8773, 0.042], ["Si", 0.8816, 0.6255, 0.0474], ["Si", 0.9977, 0.2766, 0.0034], ["Si", 0.2647, 0.9653, 0.0035], ["Si", 0.0115, 0.726, 0.9989], ["Si", 0.2362, 0.5391, 0.0019], ["Si", 0.5145, 0.2312, 0.9972], ["Si", 0.7279, 0.0246, 0.9988], ["Si", 0.4818, 0.7714, 0.9997], ["Si", 0.7847, 0.4888, 0.0025], ["O", 0.5732, 0.8175, 0.7952], ["O", 0.4616, 0.1715, 0.5389], ["O", 0.9148, 0.063, 0.6611], ["O", 0.2178, 0.6301, 0.8322], ["O", 0.5275, 0.6, 0.5717], ["O", 0.03, 0.4721, 0.4919], ["Al", 0.9095, 0.5925, 0.7578], ["O", 0.9509, 0.0925, 0.8138], ["O", 0.9272, 0.5145, 0.6331], ["O", 0.5197, 0.6583, 0.8624], ["O", 0.7728, 0.9656, 0.778], ["Y", 0.2771, 0.3195, 0.9267], ["O", 0.402, 0.8617, 0.4526], ["O", 0.5408, 0.9037, 0.6438], ["O", 0.2125, 0.0535, 0.6261], ["O", 0.3001, 0.3858, 0.7381], ["O", 0.4783, 0.3027, 0.8027], ["O", 0.3865, 0.3982, 0.8781], ["O", 0.8813, 0.8858, 0.4527], ["Y", 0.3333, 0.5337, 0.5943], ["O", 0.1734, 0.1981, 0.5582], ["Y", 0.5729, 0.3755, 0.533], ["O", 0.7576, 0.5568, 0.9559], ["O", 0.3203, 0.8598, 0.676], ["O", 0.2325, 0.2441, 0.484], ["O", 0.5795, 0.3093, 0.7224], ["O", 0.7484, 0.7681, 0.8828], ["O", 0.9723, 0.0746, 0.9021], ["O", 0.8883, 0.3776, 0.9844], ["Y", 0.3496, 0.8914, 0.6018], ["Al", 0.9124, 0.9114, 0.6836], ["O", 0.2186, 0.135, 0.8924], ["Al", 0.6763, 0.6375, 0.5887], ["O", 0.2224, 0.139, 0.7174], ["Y", 0.5655, 0.2523, 0.8705], ["Al", 0.1025, 0.09, 0.9323], ["O", 0.9755, 0.2091, 0.7365], ["Al", 0.2664, 0.1605, 0.6631], ["O", 0.0356, 0.8987, 0.7203], ["O", 0.5152, 0.9933, 0.7376], ["Al", 0.8082, 0.3881, 0.6069], ["Al", 0.9409, 0.2166, 0.6817], ["O", 0.5637, 0.7595, 0.7166], ["O", 0.6525, 0.3151, 0.5971], ["Al", 0.6238, 0.327, 0.7767], ["O", 0.9685, 0.0344, 0.5687], ["Y", 0.3911, 0.1768, 0.7535], ["O", 0.5743, 0.0149, 0.4755], ["Al", 0.6428, 0.8057, 0.6682], ["O", 0.7032, 0.6686, 0.6446], ["Y", 0.8189, 0.1314, 0.5979], ["O", 0.2025, 0.9332, 0.5523], ["Al", 0.3155, 0.2441, 0.5349], ["O", 0.3749, 0.3886, 0.5503], ["O", 0.6195, 0.1268, 0.9909], ["O", 0.2259, 0.7346, 0.4863], ["Y", 0.8489, 0.8863, 0.5296], ["O", 0.6841, 0.2739, 0.4857], ["O", 0.4511, 0.5896, 0.763], ["O", 0.7506, 0.0072, 0.859], ["O", 0.7725, 0.9816, 0.9522], ["O", 0.3792, 0.8776, 0.9887], ["O", 0.8576, 0.6944, 0.7976], ["Al", 0.3253, 0.438, 0.686], ["O", 0.0884, 0.868, 0.8147], ["Al", 0.8282, 0.6813, 0.922], ["O", 0.3936, 0.3771, 0.4485], ["Y", 0.1657, 0.7501, 0.7049], ["Al", 0.3194, 0.0414, 0.8544], ["O", 0.0015, 0.0743, 0.4801], ["O", 0.0655, 0.3226, 0.6693], ["O", 0.5256, 0.7078, 0.9562], ["Y", 0.4975, 0.544, 0.916], ["Y", 0.8942, 0.8649, 0.8297], ["O", 0.7455, 0.2159, 0.9068], ["Al", 0.23, 0.7892, 0.8184], ["O", 0.9043, 0.305, 0.5694], ["O", 0.6541, 0.444, 0.8828], ["O", 0.9352, 0.7533, 0.9554], ["O", 0.5375, 0.5419, 0.4827], ["Al", 0.0851, 0.4568, 0.6389], ["O", 0.2535, 0.1064, 0.8067], ["Al", 0.1276, 0.0533, 0.578], ["Y", 0.0878, 0.3818, 0.7438], ["Y", 0.5436, 0.7388, 0.5159], ["O", 0.7711, 0.5161, 0.572], ["O", 0.2964, 0.7916, 0.7647], ["O", 0.6721, 0.4784, 0.7807], ["Y", 0.0496, 0.5226, 0.843], ["O", 0.4804, 0.9049, 0.549], ["O", 0.3314, 0.8793, 0.8513], ["Al", 0.7891, 0.0944, 0.8109], ["O", 0.7534, 0.8847, 0.6989], ["Al", 0.6504, 0.8999, 0.7497], ["O", 0.4717, 0.485, 0.666], ["O", 0.3219, 0.3112, 0.6494], ["Al", 0.4473, 0.9573, 0.687], ["O", 0.0327, 0.3613, 0.8875], ["O", 0.2738, 0.7161, 0.5759], ["O", 0.1841, 0.9878, 0.9612], ["Al", 0.5561, 0.04, 0.5308], ["O", 0.8867, 0.3482, 0.4502], ["O", 0.0883, 0.2267, 0.9644], ["Y", 0.6037, 0.545, 0.7185], ["O", 0.3061, 0.4937, 0.9586], ["O", 0.8087, 0.5886, 0.7136], ["O", 0.9514, 0.7694, 0.6579], ["Al", 0.8633, 0.6379, 0.6636], ["Al", 0.4539, 0.7493, 0.7622], ["O", 0.8153, 0.2851, 0.6533], ["O", 0.4644, 0.2757, 0.9503], ["O", 0.213, 0.5406, 0.6647], ["Al", 0.1713, 0.7823, 0.5367], ["Y", 0.9734, 0.5558, 0.5528], ["O", 0.7165, 0.7547, 0.4806], ["Y", 0.0895, 0.0438, 0.7608], ["O", 0.426, 0.1148, 0.6724], ["O", 0.8877, 0.5747, 0.8834], ["O", 0.1234, 0.6295, 0.9869], ["Y", 0.0255, 0.2482, 0.5134], ["O", 0.0112, 0.7477, 0.5407], ["O", 0.9435, 0.4604, 0.7886], ["O", 0.1652, 0.3701, 0.8113], ["O", 0.7165, 0.7687, 0.5617], ["O", 0.7096, 0.0359, 0.5513], ["Y", 0.8385, 0.3896, 0.9117], ["Y", 0.3484, 0.4704, 0.8085], ["Y", 0.552, 0.8636, 0.864], ["Y", 0.5357, 0.2839, 0.6543], ["O", 0.1309, 0.4819, 0.5859], ["O", 0.4739, 0.0704, 0.8671], ["Y", 0.0806, 0.2117, 0.8452], ["Al", 0.8106, 0.0688, 0.9072], ["O", 0.056, 0.5967, 0.7324], ["Y", 0.7026, 0.5974, 0.8364], ["O", 0.7029, 0.2255, 0.8098]]}, "structure_after_r2scan": {"lattice_angstrom": [[10.88, 0.0, 0.0], [0.0, 10.88, 0.0], [0.0, 0.0, 31.214]], "sites_fractional": [["Si", 0.9715, 0.9997, 0.4348], ["Si", 0.2801, 0.2763, 0.435], ["Si", 0.9798, 0.4618, 0.4405], ["Si", 0.2709, 0.7765, 0.4378], ["Si", 0.4916, 0.97, 0.4331], ["Si", 0.7474, 0.2763, 0.4381], ["Si", 0.4833, 0.4895, 0.435], ["Si", 0.7726, 0.7816, 0.4328], ["Si", 0.1261, 0.373, 0.3934], ["Si", 0.3793, 0.1222, 0.3947], ["Si", 0.1258, 0.8874, 0.396], ["Si", 0.3678, 0.6286, 0.3936], ["Si", 0.6245, 0.3866, 0.3908], ["Si", 0.8546, 0.129, 0.3926], ["Si", 0.6282, 0.8726, 0.3871], ["Si", 0.8812, 0.6225, 0.398], ["Si", 0.9962, 0.247, 0.3499], ["Si", 0.2508, 0.0037, 0.3493], ["Si", 0.005, 0.7509, 0.3517], ["Si", 0.2478, 0.5007, 0.3489], ["Si", 0.5024, 0.2499, 0.3495], ["Si", 0.7485, 0.0016, 0.3459], ["Si", 0.4975, 0.7448, 0.3479], ["Si", 0.7552, 0.5066, 0.3491], ["Si", 0.125, 0.125, 0.305], ["Si", 0.375, 0.375, 0.305], ["Si", 0.125, 0.625, 0.305], ["Si", 0.375, 0.875, 0.305], ["Si", 0.625, 0.125, 0.305], ["Si", 0.875, 0.375, 0.305], ["Si", 0.625, 0.625, 0.305], ["Si", 0.875, 0.875, 0.305], ["Si", 0.0, 0.0, 0.2614], ["Si", 0.25, 0.25, 0.2614], ["Si", 0.0, 0.5, 0.2614], ["Si", 0.25, 0.75, 0.2614], ["Si", 0.5, 0.0, 0.2614], ["Si", 0.75, 0.25, 0.2614], ["Si", 0.5, 0.5, 0.2614], ["Si", 0.75, 0.75, 0.2614], ["Si", 0.125, 0.375, 0.2178], ["Si", 0.375, 0.125, 0.2178], ["Si", 0.125, 0.875, 0.2178], ["Si", 0.375, 0.625, 0.2178], ["Si", 0.625, 0.375, 0.2178], ["Si", 0.875, 0.125, 0.2178], ["Si", 0.625, 0.875, 0.2178], ["Si", 0.875, 0.625, 0.2178], ["Si", 0.0, 0.25, 0.1743], ["Si", 0.25, 0.0, 0.1743], ["Si", 0.0, 0.75, 0.1743], ["Si", 0.25, 0.5, 0.1743], ["Si", 0.5, 0.25, 0.1743], ["Si", 0.75, 0.0, 0.1743], ["Si", 0.5, 0.75, 0.1743], ["Si", 0.75, 0.5, 0.1743], ["Si", 0.125, 0.125, 0.1307], ["Si", 0.375, 0.375, 0.1307], ["Si", 0.125, 0.625, 0.1307], ["Si", 0.375, 0.875, 0.1307], ["Si", 0.625, 0.125, 0.1307], ["Si", 0.875, 0.375, 0.1307], ["Si", 0.625, 0.625, 0.1307], ["Si", 0.875, 0.875, 0.1307], ["Si", 0.9996, 0.999, 0.0859], ["Si", 0.2519, 0.2486, 0.0863], ["Si", 0.0034, 0.4987, 0.0892], ["Si", 0.2476, 0.749, 0.0886], ["Si", 0.5003, 0.9987, 0.0857], ["Si", 0.7504, 0.2506, 0.0856], ["Si", 0.502, 0.4988, 0.0855], ["Si", 0.7492, 0.7502, 0.0864], ["Si", 0.1329, 0.3842, 0.0447], ["Si", 0.37, 0.1213, 0.0407], ["Si", 0.1166, 0.8622, 0.0436], ["Si", 0.3775, 0.6321, 0.045], ["Si", 0.6247, 0.3739, 0.0389], ["Si", 0.8771, 0.1254, 0.0411], ["Si", 0.6266, 0.8724, 0.0409], ["Si", 0.8808, 0.6224, 0.0463], ["Si", 0.9969, 0.2721, 0.0032], ["Si", 0.2643, 0.9606, 0.003], ["Si", 0.0113, 0.7181, 0.9968], ["Si", 0.2357, 0.5339, 0.0014], ["Si", 0.5163, 0.2247, 0.9966], ["Si", 0.7284, 0.02, 0.9985], ["Si", 0.4801, 0.7672, 0.9977], ["Si", 0.7839, 0.4824, 0.0022], ["O", 0.5616, 0.804, 0.7946], ["O", 0.4537, 0.1599, 0.5378], ["O", 0.902, 0.0455, 0.6598], ["O", 0.2094, 0.6137, 0.8304], ["O", 0.5166, 0.5882, 0.5704], ["O", 0.0211, 0.4675, 0.4913], ["Al", 0.8962, 0.573, 0.7561], ["O", 0.9447, 0.0778, 0.812], ["O", 0.9161, 0.4986, 0.6311], ["O", 0.5087, 0.6403, 0.861], ["O", 0.762, 0.951, 0.7769], ["Y", 0.2751, 0.3067, 0.9283], ["O", 0.3967, 0.8582, 0.45], ["O", 0.5284, 0.8758, 0.642], ["O", 0.199, 0.0357, 0.6235], ["O", 0.2896, 0.3669, 0.7364], ["O", 0.4684, 0.2854, 0.8031], ["O", 0.378, 0.3854, 0.8781], ["O", 0.8783, 0.884, 0.4514], ["Y", 0.3221, 0.5212, 0.5927], ["O", 0.1658, 0.1842, 0.5561], ["Y", 0.5665, 0.3675, 0.5319], ["O", 0.7527, 0.5467, 0.9551], ["O", 0.3065, 0.8409, 0.6737], ["O", 0.2284, 0.242, 0.4826], ["O", 0.5639, 0.2859, 0.7224], ["O", 0.7382, 0.7514, 0.8814], ["O", 0.9702, 0.0664, 0.9009], ["O", 0.8873, 0.372, 0.9836], ["Y", 0.3384, 0.8769, 0.5995], ["Al", 0.9003, 0.8945, 0.6826], ["O", 0.2147, 0.1246, 0.8917], ["Al", 0.6655, 0.6213, 0.5878], ["O", 0.2195, 0.1145, 0.7155], ["Y", 0.5584, 0.2369, 0.8709], ["Al", 0.0984, 0.0824, 0.9319], ["O", 0.9711, 0.1905, 0.7346], ["Al", 0.2593, 0.1375, 0.6609], ["O", 0.0231, 0.8823, 0.7194], ["O", 0.5037, 0.9768, 0.7348], ["Al", 0.7976, 0.3714, 0.6055], ["Al", 0.9304, 0.1991, 0.6803], ["O", 0.5517, 0.7399, 0.7161], ["O", 0.6425, 0.2992, 0.5957], ["Al", 0.6127, 0.3072, 0.7763], ["O", 0.9585, 0.0176, 0.5667], ["Y", 0.3818, 0.1613, 0.7532], ["O", 0.5683, 0.0097, 0.4744], ["Al", 0.6319, 0.7846, 0.6681], ["O", 0.6932, 0.6498, 0.6435], ["Y", 0.8114, 0.1163, 0.596], ["O", 0.1934, 0.92, 0.549], ["Al", 0.3084, 0.2327, 0.5338], ["O", 0.3675, 0.3771, 0.5491], ["O", 0.6199, 0.1203, 0.9879], ["O", 0.2199, 0.727, 0.483], ["Y", 0.84, 0.873, 0.5284], ["O", 0.6796, 0.2702, 0.4839], ["O", 0.4403, 0.5729, 0.7632], ["O", 0.7498, 0.9915, 0.8587], ["O", 0.7756, 0.9731, 0.9525], ["O", 0.3787, 0.8747, 0.9867], ["O", 0.8435, 0.676, 0.7954], ["Al", 0.3145, 0.4169, 0.684], ["O", 0.0766, 0.8478, 0.8134], ["Al", 0.8224, 0.6684, 0.9207], ["O", 0.3896, 0.3749, 0.4464], ["Y", 0.1535, 0.7346, 0.7046], ["Al", 0.3118, 0.0272, 0.8542], ["O", 0.9997, 0.0762, 0.4779], ["O", 0.0531, 0.3064, 0.6674], ["O", 0.5192, 0.7045, 0.9529], ["Y", 0.4908, 0.5305, 0.9165], ["Y", 0.8821, 0.8456, 0.8277], ["O", 0.7414, 0.2027, 0.9045], ["Al", 0.2198, 0.7733, 0.8177], ["O", 0.8958, 0.2911, 0.5679], ["O", 0.6457, 0.4294, 0.8825], ["O", 0.934, 0.7402, 0.9527], ["O", 0.5344, 0.5357, 0.4814], ["Al", 0.0741, 0.439, 0.6366], ["O", 0.2449, 0.0896, 0.8061], ["Al", 0.1175, 0.0388, 0.5749], ["Y", 0.0776, 0.3658, 0.7424], ["Y", 0.5392, 0.7279, 0.5148], ["O", 0.7573, 0.4983, 0.5703], ["O", 0.2862, 0.7763, 0.7639], ["O", 0.6607, 0.4586, 0.7799], ["Y", 0.0401, 0.5074, 0.8412], ["O", 0.4718, 0.8929, 0.5472], ["O", 0.3201, 0.8644, 0.8508], ["Al", 0.7827, 0.0783, 0.8104], ["O", 0.7412, 0.8672, 0.6982], ["Al", 0.6387, 0.8858, 0.749], ["O", 0.462, 0.4644, 0.665], ["O", 0.3122, 0.2891, 0.6485], ["Al", 0.4358, 0.9361, 0.6846], ["O", 0.0198, 0.3485, 0.885], ["O", 0.2636, 0.7024, 0.5728], ["O", 0.1827, 0.983, 0.9608], ["Al", 0.5473, 0.0287, 0.5297], ["O", 0.8824, 0.3453, 0.4475], ["O", 0.083, 0.2212, 0.9629], ["Y", 0.5894, 0.5246, 0.7184], ["O", 0.3052, 0.4839, 0.9583], ["O", 0.7951, 0.5674, 0.7121], ["O", 0.9378, 0.7527, 0.6567], ["Al", 0.8524, 0.6195, 0.6629], ["Al", 0.4435, 0.7324, 0.7622], ["O", 0.8055, 0.2685, 0.6518], ["O", 0.4659, 0.269, 0.9493], ["O", 0.2038, 0.5203, 0.662], ["Al", 0.1627, 0.7695, 0.5335], ["Y", 0.96, 0.5472, 0.5525], ["O", 0.7094, 0.7546, 0.4786], ["Y", 0.0823, 0.0266, 0.7596], ["O", 0.4188, 0.0897, 0.6656], ["O", 0.8784, 0.5613, 0.8815], ["O", 0.1248, 0.6239, 0.9843], ["Y", 0.0217, 0.2476, 0.5118], ["O", 0.0027, 0.7355, 0.5376], ["O", 0.9331, 0.4425, 0.787], ["O", 0.156, 0.3552, 0.8097], ["O", 0.7121, 0.7492, 0.56], ["O", 0.7, 0.0208, 0.5505], ["Y", 0.8317, 0.3772, 0.9113], ["Y", 0.3393, 0.4537, 0.809], ["Y", 0.5398, 0.8439, 0.8647], ["Y", 0.5261, 0.2639, 0.6526], ["O", 0.1188, 0.4673, 0.5836], ["O", 0.4672, 0.0534, 0.8664], ["Y", 0.0735, 0.1969, 0.8447], ["Al", 0.8088, 0.0567, 0.9063], ["O", 0.042, 0.579, 0.7298], ["Y", 0.6923, 0.5796, 0.8356], ["O", 0.6929, 0.207, 0.8092]]}, "definitions": "The barrier for holes is the channel's valence edge less the insulator's, and that for electrons is the insulator's conduction edge less the channel's. By our own rule, the glass's valence edge passes over one filled level for every 20 anions, which in oxides usually puts it 0.2 to 0.7 eV under the highest, and with nitrogen can put it further. Its conduction edge passes over up to as many empty levels that are spread over fewer than ten atoms.", "run_times": ["r²SCAN and HSE06 on the channel's crystal in our DFT code (8 atoms): 26 s on 16 vCPUs (Intel Xeon).", "melt, quench and vibrations of the glass with PET-MAD, 6 runs (110 atoms): 1,494 to 2,301 s each on 4 vCPUs (AMD EPYC).", "r²SCAN relaxation of the glass in our DFT code, 6 runs (110 atoms): 90 to 662 s each on 16 vCPUs (AMD EPYC, Intel Xeon).", "levels of the glass in our DFT code, once with HSE06 and twice with dielectric-dependent PBE0, 6 runs (110 atoms): 173 to 328 s each on 16 vCPUs (AMD EPYC, Intel Xeon).", "melt and quench of the insulator on the channel with PET-MAD, 10 runs (224 atoms): 811 to 1,149 s each on 16 vCPUs (AMD EPYC, Intel Xeon).", "r²SCAN relaxation of the stack in our DFT code, 10 runs (224 atoms): 106 to 423 s each on 16 vCPUs (AMD EPYC, Intel Xeon)."]}